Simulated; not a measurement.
{"formula": "CsFeInF6", "space_group": "C2", "property": "electric field gradients and quadrupole couplings", "method": {"name": "r²SCAN+U (U = 2.5 eV on Fe)", "program": "dft", "known_error": "In our tests on 74 crystals, none a known magnet or with a U, 83 quadrupole couplings lay typically 10% from the measured ones, but small ones can be far off, and in four salts with nearly degenerate d orbitals Fe's Mössbauer splittings were mostly 1.6 to 3 times too large."}, "notes": ["The gradients are for atoms at rest. Vzz is the tensor's principal value of largest size. A coupling is the size of eQVzz/h, for the isotope's tabulated quadrupole moment Q (Stone, IAEA, INDC(NDS)-0833, 2021). A site's number counts its element's sites in the structure's order.", "Spin–orbit coupling is left out, which can move the gradients at and beside In. In our tests it moved some heavy elements' by next to nothing, and Bi's in Bi₂Se₃ by over half.", "The gradients are those of the magnetic state, whose order, uneven filling of the orbitals or slight distortion can give a site a gradient or an asymmetry that the structure's symmetry forbids. Where it makes a site's atoms differ, the largest is given. An NQR line leaves out the hyperfine field of that order, which would split it.", "The remaining notes are on the crystal's structure and ground state.", "The crystal's structure is within 0.1 Å of space group P312.", "In our tests on five chlorides and bromides, the gap in r²SCAN with a U was up to 1.5 eV too narrow. We have tested no fluoride, whose gap may be several eV too narrow.", "r²SCAN+U can choose the wrong magnetic order, or give one to a crystal that really has none.", "With a U, an order of the d orbitals can distort a crystal far more than it really does."], "caution": "Some of these results are doubtful; see the notes after them.", "values": {"sites": {"Cs": {"Vzz_1e21_V_per_m2": -7.07, "asymmetry": 0.16, "isotope": "133Cs", "quadrupole_coupling_size_MHz": 0.587, "highest_NQR_line_MHz": 0.125}, "Fe": {"Vzz_1e21_V_per_m2": 20.1, "asymmetry": 0.17}, "In": {"Vzz_1e21_V_per_m2": 3.14, "asymmetry": 0.08, "Vzz_axis": "at 61° to its shortest bond (to F)", "isotope": "115In", "quadrupole_coupling_size_MHz": 58.7, "highest_NQR_line_MHz": 9.78}, "F1": {"Vzz_1e21_V_per_m2": 6.27, "asymmetry": 0.82}, "F2": {"Vzz_1e21_V_per_m2": 6.13, "asymmetry": 0.76}, "F3": {"Vzz_1e21_V_per_m2": 6.44, "asymmetry": 0.76}}}, "structure": {"cell": {"a": 5.612, "b": 9.834, "c": 6.42, "beta": 90.04}, "sites": [["Cs", "2a", 0, 0, 0], ["Fe", "2b", 0, 0.3337, 0.5], ["In", "2b", 0, 0.6665, 0.5], ["F", "4c", 0.1105, 0.4989, 0.3238], ["F", "4c", 0.1872, 0.1909, 0.327], ["F", "4c", 0.19, 0.8031, 0.3175]], "relaxed_in": "r²SCAN+U (U = 2.5 eV on Fe)", "starting_structure": "a calculated one from the Alexandria database"}, "ground_state": {"method": "r²SCAN+U", "program": "dft", "energy_above_hull_meV_per_atom": 28, "magnetic_order": "ferromagnetic", "kind_of_order_is_decided_in_this_method": false}, "notes_on_the_results": {"notes": ["By Löwdin's projections, In's p orbital along the axis of Vzz holds 0.31 electrons, and the two across it 0.34 each on average. These counts move charge from anions to cations, so they compare only between sites with like neighbours, and to about 0.03 electron. In our tests an imbalance of under 0.2 electron followed the gradient poorly.", "Where the asymmetry is near 1, Vzz's sign and axis say little.", "The remaining notes are on the crystal's structure and ground state.", "The crystal's relaxation began in space group P312 with 9 atoms in the primitive cell, and didn't keep that symmetry.", "The magnetic order is undecided, since the lowest states are too close to rank with confidence.", "The gap depends on the order: in r²SCAN+U and on the same k-points, another state, with opposed spins and no net moment, has a gap that is 0.07 eV wider.", "The electrons with a U may settle in several states, and this is the lowest that a search found in this cell."]}, "run_times": {"this_property": ["r²SCAN+U single point with electric field gradients (9 atoms, 240 k-points, spin-polarised): 40 s on 16 vCPUs (Intel Xeon).", "r²SCAN+U single point (9 atoms, 240 k-points, spin-polarised): 35 s on 16 vCPUs (Intel Xeon).", "Together these used 20 vCPU-minutes."]}}